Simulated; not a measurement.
{"title": "Cl* + H* → HCl(g), at the two atoms of one dimer (Si–Cl and Si–H) on Si(001)-2×1, strained by −1.5% in its plane", "sort": "recombinative desorption", "process": "epitaxy on Si from the vapour, or its doping, pretreatment or contamination", "equation": "Cl* + H* → HCl(g)", "surface": "Si(001)-2×1, strained by −1.5% in its plane: rows of dimers, eight to a cell. It is clean but for the reacting site. The site is the two atoms of one dimer (Si and Si), of which the first bears Cl and the second H. In the equation, * marks a group on the surface.", "series": [{"series": "recombinative desorption, as the strain changes (reaction: Cl* + H* → HCl(g); crystal: Si; face: (001)-2×1; cover of the other sites: none; at the two atoms of one dimer (Si–Cl and Si–H))", "what_changes": "the strain", "here": "strained by −1.5% in its plane"}, {"series": "recombinative desorption, as the reaction changes (crystal: Si; face: (001)-2×1; cover of the other sites: none; site: the two atoms of one dimer; strain: strained by −1.5% in its plane)", "what_changes": "the reaction", "here": "Cl* + H* → HCl(g), at the two atoms of one dimer (Si–Cl and Si–H)"}, {"series": "recombinative desorption, as the crystal changes (reaction: Cl* + H* → HCl(g); face: (001)-2×1; cover of the other sites: none; site: the two atoms of one dimer; strain: strained by −1.5% in its plane)", "what_changes": "the crystal", "here": "Si, at the two atoms of one dimer (Si–Cl and Si–H)"}, {"series": "recombinative desorption, as the cover of the other sites changes (reaction: Cl* + H* → HCl(g); crystal: Si; face: (001)-2×1; strain: strained by −1.5% in its plane; at the two atoms of one dimer (Si–Cl and Si–H))", "what_changes": "the cover of the other sites", "here": "none"}, {"series": "recombinative desorption, as the site changes (reaction: Cl* + H* → HCl(g); crystal: Si; face: (001)-2×1; cover of the other sites: none; strain: strained by −1.5% in its plane)", "what_changes": "the site", "here": "at the two atoms of one dimer (Si–Cl and Si–H)"}], "method": {"slab": "The slab has 7 atomic layers, and was built, before its strain, at the bulk's r²SCAN+rVV10 lattice constants. Its lowest two layers are held, as is the underside's ending of H. The top's reconstruction and cover were chosen, and weren't tested against others. For this record DFT relaxed all but the 64 held atoms of the slab's 146 (Si₁₁₂H₃₃Cl), in a periodic cell of 15.14 by 15.14 Å at 90° (2.29 nm²) that is 25 Å high.", "dft": "Plane-wave PAW DFT in our DFT code, with a cutoff of 510 eV (around which the plane waves fade out), the single k-point (0.25, 0.25), Gaussian smearing of 0.02 eV and a dipole correction. Each gas is one molecule in a box, at the same cutoff. Structures were converged on r²SCAN+rVV10's own forces, to 0.03 eV/Å unless a doubt says otherwise, by our optimiser, in which a learned potential only chooses the next point. Each energy is then a single point with a search for lower electronic states, magnetic ones included. The values in HSE06-D3(BJ), rev-vdW-DF2 and RPBE are such single points on r²SCAN+rVV10's structures, and not those methods' own minima or saddles. RPBE has no dispersion term, so can put a state that dispersion binds, as it does a large adsorbed molecule, far too high.", "search": "Paths were searched with the potential PET-MAD (PET-MAD-S 1.6, learned from r²SCAN without spin), with D3(BJ) added. From 3 choices of reacting atoms it relaxed 80 poses with the bonds half made, tried to climb from 3 of them to saddles, and drove the bonds from 10 other starts, and found 9 paths, repeats included. One of the lowest paths was then tried in DFT. A lower path, or another reaction altogether, may exist.", "zero_point_terms": "They are harmonic, from the vibrations of 8 atoms at and around the reacting bonds, with all the others held. Each is for r²SCAN+rVV10's own states, and needn't suit a method whose value is between others."}, "known_errors": ["This sort of step missed our check against measurements. Against 6 measured barriers to the desorption of H₂ from Si, Ge and diamond, and of HCl and HBr from Ge, with zero-point terms added and the lowest of our mechanisms for each, r²SCAN+rVV10 was off by 0.33 eV on average (15% of their mean size), and too high in 4. On the same structures the error was 0.34 eV (15%) in HSE06-D3(BJ), 0.43 eV (19%) in rev-vdW-DF2, 0.49 eV (21%) in RPBE. Of 8 differences over 0.3 eV between those cases, r²SCAN+rVV10 had the right sign in 8, and was off by 0.63 eV (39%) on average. Most of the references rest on desorption peaks with an assumed prefactor, and are uncertain by about 15%. The largest misses, on diamond, are each for one mechanism. ", "In 94 random steps of this kind, a second search with two to four times the tries found a path more than 0.1 eV lower, or one with no barrier, in 6, where barriers averaged 1.0 eV. Six slower ones hadn't ended, and neither search can find a mechanism that wasn't among its routes.", "On our structures, mostly of non-metals, VASP's single points repeated 133 of r²SCAN+rVV10's barriers to 0.008 eV on average (1% of their mean size), and 159 reaction energies to 0.012 eV (1%). A finer k-mesh moved such values by under 0.01 eV on average (under 1%), and by 0.17 eV at most.", "Energies are electronic ones, extrapolated to no smearing, with no zero-point, thermal or entropy terms and no spin–orbit coupling. They hold for this slab and coverage, and the slab's size wasn't varied for this case."], "reacting_bonds": {"site_and_mechanism": "the two groups join and leave", "bonds_to_form": ["Cl146–H145"], "bonds_to_break": ["Si12–H145"], "pairs_that_the_search_drew_together": ["Si12–Cl146"], "bonds_free_to_break_or_stay": ["Si11–Cl146"]}, "outcome": "No saddle was found. The atoms were dragged into the product's bonding, and fell out of it when they were let go. So as far as it was followed, the step needs only the rise to the products apart. The rest of the way to the gas wasn't calculated.", "values": [{"quantity": "rise with no saddle", "definition": "The energy of the products apart less that of the surface before the step. r²SCAN+rVV10 found no saddle on the way. The other methods didn't test for one.", "eV": {"r²SCAN+rVV10": 2.89, "HSE06-D3(BJ)": 2.82, "rev-vdW-DF2": 2.62, "RPBE": 2.27}, "agreement": "The slab's 3 methods with dispersion span 0.27 eV, or 9% of r²SCAN+rVV10's value.", "zero_point_term_to_add_eV": {"r²SCAN+rVV10": -0.08}}, {"quantity": "reaction energy", "definition": "The energy of the products apart less that of the surface before the step. It's negative where the step releases energy. The surface after is the lowest of 3 relaxed forms.", "eV": {"r²SCAN+rVV10": 2.89, "HSE06-D3(BJ)": 2.82, "rev-vdW-DF2": 2.62, "RPBE": 2.27}, "agreement": "The slab's 3 methods with dispersion agree on the sign, and span 0.27 eV, or 9% of r²SCAN+rVV10's value. RPBE, without dispersion, has the same sign as r²SCAN+rVV10.", "zero_point_term_to_add_eV": {"r²SCAN+rVV10": -0.08}}], "notes": ["HSE06-D3(BJ)'s values are less sure, since the program warned of the surface before the step and the surface after the step (dispersion reference change)."], "states": {"about": "All of these are r²SCAN+rVV10's, unless a key names another method. An atom's number is its place in the cell, and a bonded neighbour is any atom within about 1.3 times the sum of the covalent radii, which at a saddle can be a mere contact. Energies count from the surface before the step, with any arriving gas far away. Stiff vibrations are the harmonic ones above 1300 cm⁻¹, of the atoms around the reacting bonds alone. Bader's charges are left out where their basins were doubtful, and on a slab with covalent bonds between like atoms, where their signs can mislead. Löwdin's are on another scale, and are too positive by the electrons that their orbitals miss, as their mean shows. A slab's gap and edges are those of the whole thin slab at its k-points, surface states and underside included, so they aren't the material's own. Those points omit Γ, so they can overstate even the slab's gap, and serve only to compare states. Where a molecule has no bound empty level, its LUMO is a state of its box. The dipole is the whole cell's, and is positive where its positive end is on top.", "in_order": [{"state": "the surface before the step", "is": "a minimum", "energy_eV": 0.0, "lengths_Å": {"Cl146–H145": 3.76, "Si12–H145": 1.49, "Si12–Cl146": 3.68, "Si11–Cl146": 2.08}, "stiff_vibrations_per_cm": [2177], "bonded_neighbours_Å": {"Si11": "Cl146 2.08, Si23 2.34, Si27 2.34, Si12 2.40", "Si12": "H145 1.49, Si28 2.35, Si24 2.35, Si11 2.40", "H145": "Si12 1.49", "Cl146": "Si11 2.08"}, "loewdin_charges_e": {"Si11": 0.38, "Si12": 0.17, "H145": -0.03, "Cl146": -0.23, "mean of all atoms": 0.04}, "gap_eV": {"r²SCAN+rVV10": 0.8, "HSE06-D3(BJ)": 1.19}, "band_edges_from_the_vacuum_eV": {"r²SCAN+rVV10": {"highest_filled": -5.46, "lowest_empty": -4.66}, "HSE06-D3(BJ)": {"highest_filled": -5.64, "lowest_empty": -4.45}}, "dipole_e_Å": -0.35}, {"state": "the path's start", "is": "a minimum", "energy_eV": 0.0, "lengths_Å": {"Cl146–H145": 3.76, "Si12–H145": 1.49, "Si12–Cl146": 3.68, "Si11–Cl146": 2.08}}, {"state": "the path's end", "is": "no minimum, but the point to which the atoms were dragged", "energy_eV": 2.75, "lengths_Å": {"Cl146–H145": 1.28, "Si12–H145": 3.42, "Si12–Cl146": 4.21, "Si11–Cl146": 4.17}}, {"state": "the surface after the step", "is": "a minimum", "bonded_neighbours_Å": {"Si11": "Si27 2.32, Si23 2.32, Si12 2.34", "Si12": "Si11 2.34, Si24 2.38, Si28 2.38"}, "loewdin_charges_e": {"Si11": 0.25, "Si12": -0.12, "mean of all atoms": 0.04}, "gap_eV": {"r²SCAN+rVV10": 0.74, "HSE06-D3(BJ)": 1.13}, "band_edges_from_the_vacuum_eV": {"r²SCAN+rVV10": {"highest_filled": -5.41, "lowest_empty": -4.67}, "HSE06-D3(BJ)": {"highest_filled": -5.58, "lowest_empty": -4.45}}, "dipole_e_Å": -0.3}, {"state": "the leaving gas", "is": "a molecule of HCl", "lengths_Å": {"Cl146–H145": 1.28}, "stiff_vibrations_per_cm": [2973], "bonded_neighbours_Å": {"H145": "Cl146 1.28", "Cl146": "H145 1.28"}, "loewdin_charges_e": {"H145": 0.28, "Cl146": -0.19, "mean of all atoms": 0.05}, "homo_lumo_gap_eV": {"r²SCAN+rVV10": 7.77, "HSE06-D3(BJ)": 8.29}}]}, "structures": {"about": "Positions in Å of the reacting groups and the atoms that hold them, with the vacuum along +z. The slab is periodic in its plane, so two bonded atoms may be printed a cell apart. The minima and saddles are r²SCAN+rVV10's.", "the path's start": "Si11 8.20 7.57 15.05; Si12 10.60 7.57 15.11; Si23 7.68 5.61 13.88; Si24 11.26 5.72 13.84; Si27 7.68 9.54 13.88; Si28 11.26 9.43 13.84; H145 11.16 7.57 16.49; Cl146 7.43 7.57 16.98", "the surface after the step": "Si11 8.56 7.57 14.63; Si12 10.78 7.57 15.39; Si23 7.67 5.57 13.89; Si24 11.26 5.79 13.89; Si27 7.67 9.58 13.89; Si28 11.26 9.35 13.89"}, "run_times": ["relaxations with the learned potential PET-MAD and D3(BJ) (146 atoms): 33 s on 8 vCPUs (AMD EPYC).", "r²SCAN+rVV10 relaxation in our DFT code, with the learned potential PET-MAD choosing the steps, 6 runs (144 to 146 atoms): 52 to 79 s each on 16 vCPUs (AMD EPYC).", "r²SCAN+rVV10 single point in our DFT code, with a search for lower electronic states, 9 runs (144 to 146 atoms): 119 to 621 s each on 16 vCPUs (AMD EPYC, Intel Xeon).", "search for the step's paths with the learned potential PET-MAD and D3(BJ) (146 atoms): 827 s on 16 vCPUs (Intel Xeon).", "r²SCAN+rVV10 search for saddles and their ends in our DFT code, with the learned potential PET-MAD choosing the steps (146 atoms): 3,966 s on 16 vCPUs (Intel Xeon).", "r²SCAN+rVV10 relaxation of a molecule in our DFT code, with the learned potential PET-MAD choosing the steps (2 atoms): 29 s on 8 vCPUs (AMD EPYC).", "r²SCAN+rVV10 single point of a molecule in our DFT code, with a search for lower electronic states (2 atoms): 27 s on 8 vCPUs (AMD EPYC).", "rev-vdW-DF2 single point of a molecule in our DFT code, with a search for lower electronic states (2 atoms): 21 s on 8 vCPUs (AMD EPYC).", "RPBE single point of a molecule in our DFT code, with a search for lower electronic states (2 atoms): 10 s on 8 vCPUs (AMD EPYC).", "HSE06-D3(BJ) single point of a molecule in our DFT code, with a search for lower electronic states (2 atoms): 27 s on 8 vCPUs (Intel Xeon).", "rev-vdW-DF2 single point in our DFT code, with a search for lower electronic states, 2 runs (144 to 146 atoms): 98 to 99 s each on 16 vCPUs (AMD EPYC).", "RPBE single point in our DFT code, with a search for lower electronic states, 2 runs (144 to 146 atoms): 63 to 92 s each on 16 vCPUs (AMD EPYC).", "HSE06-D3(BJ) single point in our DFT code, with a search for lower electronic states, 2 runs (144 to 146 atoms): 17 to 18 s each on one H200.", "r²SCAN+rVV10 force constants by finite differences in our DFT code, 2 runs (144 to 146 atoms): 381 to 910 s each on 16 vCPUs (AMD EPYC).", "r²SCAN+rVV10 force constants by finite differences in our DFT code (2 atoms): 43 s on 8 vCPUs (AMD EPYC)."]}